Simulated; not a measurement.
{"formula": "LiTiI4", "space_group": "P2/m", "property": "effective masses", "method": {"name": "r²SCAN+U+rVV10 without spin–orbit coupling or phonons, as the bare bands' conductivity masses, averaged over each edge's carriers at 300 K", "program": "The DFT code and BoltzTraP2 26.3.1"}, "notes": ["The layers lie in the ab plane.", "A carrier's mass is the harmonic mean over directions.", "The distance to the next band is the least at one k-point, among the states within 0.1 eV of the edge.", "A density-of-states mass is that of one band with both spins which would hold as many carriers.", "Spin–orbit coupling on its heavy atoms can change the masses markedly.", "The moments are held in their order, which a real crystal may have lost at 300 K. Another order, even of nearly the same energy, can halve or double a heavy mass.", "These masses can depend strongly on the U, and with the same U two codes differed by a quarter in one of our tests. Real carriers in such a crystal may hop as small polarons, which are left out.", "Coordinates of k are in the reciprocal axes of the conventional cell.", "The remaining notes are on the crystal's structure and ground state.", "In our tests on five chlorides and bromides, the gap in r²SCAN with a U was up to 1.5 eV too narrow.", "With spin–orbit coupling a gap in r²SCAN+U+rVV10 is usually too narrow, so it needn't be nearer the real one than the gap without.", "r²SCAN+U+rVV10 can choose the wrong magnetic order, or give one to a crystal that really has none.", "A U can give moments to a compound with one d electron that really has none, as it does the metal SrVO₃, and VO₂, whose ions really pair."], "caution": "Some of these results are doubtful; see the notes after them.", "structure": {"cell": {"a": 7.095, "b": 4.144, "c": 6.738, "beta": 90.56}, "sites": [["Li", "1a", 0, 0, 0], ["Ti", "1e", 0.5, 0.5, 0], ["I", "2m", 0.342, 0, 0.2418], ["I", "2n", 0.1807, 0.5, 0.7576]], "relaxed_in": "r²SCAN+U+rVV10 (U = 1.4 eV on Ti)", "starting_structure": "a calculated one from the Alexandria database"}, "values": {"electron_mass_mₑ": 8.2, "electron_masses_by_direction_mₑ": {"along b": 6.0, "at 19° from [101]": 7.4, "at 22° from [10−1]": 16}, "electron_mass_within_layers_mₑ": 6.9, "electron_density_of_states_mass_mₑ": 6.0, "effective_density_of_conduction_states_at_300_K_per_cm3": 3.7e+20, "conduction_bottom_at": "zone-boundary point k = (0.5, 0.5, −0.5)", "distance_to_the_next_conduction_band_of_its_spin_eV": 0.0, "distance_to_the_conduction_bottom_of_the_other_spin_eV": 0.64, "hole_mass_mₑ": 2.3, "hole_masses_by_direction_mₑ": {"along b": 1.5, "at 23° from c": 2.4, "at 20° from [101]": 5.0}, "hole_mass_within_layers_mₑ": 2.2, "hole_density_of_states_mass_mₑ": 3.8, "effective_density_of_valence_states_at_300_K_per_cm3": 1.9e+20, "valence_top_at": "near k = (0.19, 0.19, −0.17)", "distance_to_the_next_valence_band_of_its_spin_eV": 0.0, "distance_to_the_valence_top_of_the_other_spin_eV": 0.08}, "ground_state": {"method": "r²SCAN+U+rVV10", "program": "dft", "energy_above_hull_meV_per_atom": 0, "magnetic_order": "ferromagnetic", "kind_of_order_is_decided_in_this_method": false}, "notes_on_the_results": {"notes": ["The remaining notes are on the crystal's structure and ground state.", "The magnetic order is undecided, since the lowest states are too close to rank with confidence."], "on_the_method": {"known_error": "We have no test on magnets or on bands as narrow as its electrons', whose masses depend strongly on the functional and the U, and whose real carriers often hop as small polarons."}}, "run_times": {"this_property": ["r²SCAN+U+rVV10 single point with band energies, 7 runs (6 atoms, 192 k-points, spin-polarised): from 9 s (bands at 2 k-points) to 31 s (bands at 244 k-points) on 16 vCPUs, summing to 1.9 min.", "BoltzTraP2, band interpolation and Boltzmann transport (6 atoms, 9 bands, 609 irreducible k-points): 31 s on 4 vCPUs (Intel Xeon).", "Together these used 32 vCPU-minutes."]}}